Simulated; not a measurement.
{"formula": "CaFe4As12", "space_group": "Im-3", "property": "orbital make-up of the electronic states", "method": {"name": "r²SCAN, with Löwdin's projections of the states", "program": "our DFT code", "known_error": "In our tests on 61 crystals, our DFT code and VASP agreed within 0.05 eV on a centre and 1 point on a share nine times in ten, but another choice of orbitals often changes a share by 10 to 60% of itself, and typically moves a centre by 0.1 eV, or by 0.3 for an early metal's d and 0.7 for a metal's p."}, "notes": ["Our DFT code projects the states on free atoms' orbitals, made orthogonal by Löwdin's method, and our own script averages over energy, so counts and shares are approximate.", "A shell's centre is the mean energy of the middle 80% of its filled states, over all its element's atoms, and its marks are the means around their 10% and 90% points. Its count includes its share of the bonds, so a formally empty shell has one too.", "Energies are from the Fermi level, and states are counted down to −12 eV, or −17 for As 4s and As 4p. A shell may have gaps between its marks, so its centre is a mean and needn't be a level. Weight in a distant band can pull a mark far out, and the centre too.", "Densities of states are of both spins, and are converged to about 5%, except beside narrow peaks and in dips. Those at the Fermi level are averaged over about 0.1 eV, so beside a steep edge they take in its tail.", "The rest of the states lies in shells that aren't named, such as most elements' outer s, or in no orbital, as between the atoms. Most metals' empty p shells aren't projected on, so their neighbours' counts and shares take in part of that weight.", "The empty d shell of Ca is projected on for the shares, and not for the counts.", "The d shell of Ca is wide enough to take in part of the neighbours' states, so its weight at the Fermi level can be too high.", "The remaining notes are on the crystal's structure and ground state.", "r²SCAN puts the magnetic metals Cr, Fe and Co too low in energy beside many of their compounds, so one that has been made can seem unstable, most of all where that element is among its competing phases.", "r²SCAN can give a metal moments that are too large, or that the real one lacks, and can choose the wrong order."], "values": {"filled_shells": {"Fe 3d": {"electrons_per_atom": 7.0, "centre_eV": -1.63, "lower_mark_eV": -3.8, "upper_mark_eV": -0.4}, "As 4s": {"electrons_per_atom": 1.7, "centre_eV": -10.91, "lower_mark_eV": -13.5, "upper_mark_eV": -6.1}, "As 4p": {"electrons_per_atom": 3.4, "centre_eV": -3.44, "lower_mark_eV": -7.9, "upper_mark_eV": -1.0}}, "states_at_the_fermi_level_per_eV_per_atom": 0.34, "mean_states_per_eV_per_atom_in_ranges_from_the_fermi_level": {"−1.5 to 0 eV": 0.9, "−0.3 to 0 eV": 0.57, "0 to 0.3 eV": 0.27, "0 to 1.5 eV": 0.24}, "shares_at_the_fermi_level_percent": {"Fe 3d": 57, "As 4p": 33, "As 4s": 3, "Ca 3d": 3, "the rest": 5}, "states_at_the_fermi_level_per_eV_per_atom_of_its_element": {"Ca 3d": 0.15, "Fe 3d": 0.81, "As 4s": 0.016, "As 4p": 0.16}}, "structure": {"cell": {"a": 8.314}, "sites": [["Ca", "2a", 0, 0, 0], ["Fe", "8c", 0.25, 0.25, 0.25], ["As", "24g", 0, 0.1531, 0.3439]], "relaxed_in": "r²SCAN", "starting_structure": "a calculated one from the Alexandria database"}, "ground_state": {"method": "r²SCAN", "program": "our DFT code", "energy_above_hull_meV_per_atom": 3, "magnetic_order": "antiferromagnetic"}, "notes_on_the_results": {"notes": ["Within 1.5 eV of the Fermi level the density of states, per eV and atom and averaged over about 0.1 eV, is highest (1.39) at −1.10 eV. Within 1.5 eV of the Fermi level it is lowest (0.021) at +0.70 eV."]}, "run_times": {"this_property": ["Our DFT code, r²SCAN single point with density of states, 2 runs (34 atoms, 5×5×5 k-mesh, 8×8×8 k-mesh for the density of states, spin-polarised): 66 s to 3.3 min each on 16 vCPUs.", "Of these, the runs added for the analysis of the shells (methods run: r²SCAN) used 18 vCPU-minutes.", "Of these, the runs added for the analysis of the Fermi level (methods run: r²SCAN) used 52 vCPU-minutes.", "A calculation may also rest on runs that weren't added for it."]}}